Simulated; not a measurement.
{"formula": "NaCl·2H2O", "space_group": "P2_1/c", "property": "Seebeck coefficient against doping and temperature", "of": {"carriers": "holes"}, "method": {"name": "Boltzmann equation at a constant relaxation time, on r²SCAN's bands with spin–orbit coupling and without rVV10", "program": "The DFT code and BoltzTraP2 26.3.1", "known_error": "In our only tests with gaps over 1 eV in r²SCAN, on three oxides and TiCoSb, whose gaps reach 2.2 eV, it fell short of all 14 measured coefficients, typically by a third. Our checks add no k-points between the lines that a note describes, so a value can occasionally be off by several times what they show, above all where many bands cross near an edge, as in a supercell."}, "notes": ["Each mass is that of one parabolic band with as many holes and the same conductivity or Seebeck coefficient.", "The values without an axis are for grains of all orientations side by side. In so low a symmetry the axes are the conductivity's principal ones, which are found anew at each doping and temperature.", "While one sign of carrier conducts, the coefficient depends on how the relaxation time changes with energy, and not on its length. The second set of values has scattering in proportion to the density of states, which in doped crystals missed measurements by more, nearly always falling short, and sometimes had the wrong sign.", "Doping only moves the Fermi level in the static crystal's bands, which is crude at 10²¹ per cm³. Phonon drag and polarons are left out, and whether the crystal can be so doped or so heated isn't calculated.", "The remaining notes are on the crystal's structure and ground state.", "The gap in r²SCAN+rVV10 is typically 20 to 30% too narrow, by our tests."], "caution": "Some of these results are doubtful; see the notes after them.", "values": {"net_doping_per_cm3": [1e+18, 1e+19, 1e+20, 1e+21], "seebeck_coefficient_microvolt_per_K": {"300 K": [789, 591, 392, 193], "600 K": [847, 649, 450, 252], "900 K": [886, 688, 490, 292]}, "seebeck_coefficient_with_scattering_by_density_of_states_microvolt_per_K": {"300 K": [770, 571, 373, 179], "600 K": [839, 641, 442, 245], "900 K": [883, 684, 486, 289]}, "seebeck_coefficient_by_axis_microvolt_per_K": {"best conducting": {"300 K": [798, 599, 401, 202], "600 K": [850, 652, 453, 255], "900 K": [887, 688, 490, 292]}, "second": {"300 K": [771, 573, 374, 173], "600 K": [828, 630, 431, 233], "900 K": [871, 673, 474, 277]}, "third": {"300 K": [798, 600, 401, 203], "600 K": [863, 665, 466, 269], "900 K": [901, 702, 504, 306]}}, "conductivity_over_relaxation_time_1e18_per_ohm_m_s": {"300 K": [0.0013, 0.013, 0.13, 1.2], "600 K": [0.00075, 0.0075, 0.075, 0.71], "900 K": [0.00055, 0.0055, 0.055, 0.53]}, "conductivity_over_relaxation_time_by_axis_1e18_per_ohm_m_s": {"best conducting": {"300 K": [0.0019, 0.019, 0.19, 1.7], "600 K": [0.0012, 0.011, 0.11, 1.1], "900 K": [0.00085, 0.0085, 0.084, 0.82]}, "second": {"300 K": [0.0012, 0.012, 0.12, 1.1], "600 K": [0.00062, 0.0062, 0.061, 0.56], "900 K": [0.00042, 0.0042, 0.041, 0.39]}, "third": {"300 K": [0.00077, 0.0076, 0.076, 0.69], "600 K": [0.00049, 0.0049, 0.049, 0.47], "900 K": [0.00039, 0.0039, 0.039, 0.38]}}, "fermi_level_below_the_valence_band_top_eV": {"300 K": [-0.19, -0.13, -0.07, -0.01], "600 K": [-0.43, -0.32, -0.2, -0.07], "900 K": [-0.69, -0.51, -0.33, -0.15]}, "conductivity_mass_in_electron_masses": {"300 K": [22, 22, 22, 24], "600 K": [37, 37, 38, 40], "900 K": [51, 51, 51, 53]}, "seebeck_mass_in_electron_masses": {"300 K": [9.9, 9.9, 9.8, 9.0], "600 K": [7.7, 7.7, 7.7, 7.4], "900 K": [7.0, 7.0, 7.0, 6.8]}, "highest_power_factor_over_relaxation_time_1e10_W_per_m_K2_s": {"300 K": 4.4, "600 K": 4.5, "900 K": 4.5}, "doping_at_that_power_factor_per_cm3": {"300 K": 1e+21, "600 K": 1e+21, "900 K": 1e+21}, "seebeck_coefficient_at_that_power_factor_microvolt_per_K": {"300 K": 193, "600 K": 252, "900 K": 292}, "gap_of_these_bands_eV": 5.77}, "structure": {"cell": {"a": 6.281, "b": 10.021, "c": 6.423, "beta": 115.24}, "sites": [["Na", "4e", 0.0183, 0.1692, 0.4535], ["O", "4e", 0.2156, 0.6785, 0.8296], ["O", "4e", 0.2319, 0.0101, 0.7345], ["H", "4e", 0.2248, 0.5874, 0.7798], ["H", "4e", 0.2527, 0.0418, 0.8856], ["H", "4e", 0.3744, 0.6955, 0.9451], ["H", "4e", 0.386, 0.5212, 0.2536], ["Cl", "4e", 0.2904, 0.122, 0.2159]], "relaxed_in": "r²SCAN+rVV10", "starting_structure": "a measured one from the Crystallography Open Database"}, "ground_state": {"method": "r²SCAN+rVV10", "program": "dft", "energy_above_hull_meV_per_atom": 6, "magnetic_order": "none"}, "notes_on_the_results": {"notes": ["The holes are so heavy that they may hop rather than move in bands, which the calculation assumes.", "The bands have a gap of 5.77 eV, against a gap of 5.78 eV without spin–orbit coupling.", "Within 0.3 eV of their top, the valence bands have maxima at the zone-boundary point k = (0.5, 0, −0.5) (one valley, shared by 2 bands), at the zone-boundary point k = (0.5, 0, −0.5) (one valley, shared by 2 bands, 0.11 eV lower), at the zone-boundary point k = (0, 0.5, 0) (one valley, 0.15 eV lower), at the zone-boundary point k = (0.5, 0.5, −0.5) (one valley, 0.18 eV lower) and further off at other points. Here k is in the reciprocal axes of the conventional cell. Valleys with a barrier of under 15 meV between them count as one. Where two bands cross, the interpolation can make the crossing look like a valley.", "The sums count the calculated bands' states within 1.2 eV of the band edges, with BoltzTraP2's limit on the Fermi function's argument (fd._FD_XMAX) set to 60. For the second set, our script finds the mean squared velocity at each energy in bins of 0.005 meV, on up to eight randomly shifted k-meshes.", "BoltzTraP2 interpolated the bands from 340 k-points that symmetry leaves distinct, and misses further points near the edges by about 2 meV. The crystal's lattice planes lie up to 10.0 Å apart, so each k-point near a band edge was put on a line of 12 across the zone, at right angles to those planes. As a check, the sums were repeated with lines of half as many, and with a Fourier series that is smoother from one line to the next, each time with other random shifts. That changes the given tables of Seebeck coefficients and conductivities by 4% or less, with a coefficient's size taken as at least 86 μV/K and at most 500.", "The highest power factor is sought among the dopings of 10¹⁷ to 10²¹ per cm³ that give the coefficient the carriers' own sign, and leave the Fermi level within 0.5 eV of the gap. At 300, 600 and 900 K it is still rising at one of those limits."]}, "run_times": {"this_property": ["r²SCAN single point (32 atoms, 32 k-points): 15 s on 4 vCPUs (AMD EPYC).", "r²SCAN single point (32 atoms, 108 k-points): 8 s on 16 vCPUs (AMD EPYC).", "r²SCAN single point with band energies, 3 runs (32 atoms, 32 k-points): from 6 s (bands at 10 k-points) to 17 s (bands at 87 k-points) on 16 vCPUs (AMD EPYC), summing to 31 s.", "r²SCAN+SOC single point with band energies, 3 runs (32 atoms, 32 k-points): from 24 s (bands at 40 k-points) to 37 s (bands at 87 k-points) on 16 vCPUs, summing to 87 s.", "r²SCAN+SOC single point with band energies (32 atoms, 32 k-points, bands at 213 k-points): 2.5 min on 16 vCPUs (Intel Xeon).", "BoltzTraP2, band interpolation and Boltzmann transport, 3 runs (32 atoms, 20 bands): from 30 s (340 irreducible k-points) to 32 s (239 irreducible k-points) on 4 vCPUs (AMD EPYC), summing to 92 s.", "BoltzTraP2, band interpolation and search for valleys (32 atoms, 20 bands, 133 irreducible k-points): 3 s on 4 vCPUs (Intel Xeon).", "Together these used 81 vCPU-minutes."]}}